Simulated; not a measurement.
{"formula": "K2Ca3Si3O10", "space_group": "P-1", "property": "effective masses", "method": {"name": "r²SCAN without spin–orbit coupling or phonons, as the bare bands' conductivity masses, averaged over each edge's carriers at 300 K", "program": "The DFT code and BoltzTraP2 26.3.1", "known_error": "We have no test on bands as narrow as its holes', whose masses depend strongly on the functional, and whose real carriers often hop as small polarons, while in our tests the electrons' masses of 12 semiconductors were 8% off HSE06's."}, "notes": ["A carrier's mass is the harmonic mean over directions.", "The distance to the next band is the least at one k-point, among the states within 0.1 eV of the edge.", "Values are capped at 50 mₑ. A heavier mass is only rough, and the interpolation's noise can make it far too light.", "Coordinates of k are in the reciprocal axes of the conventional cell.", "The remaining notes are on the crystal's structure and ground state.", "The gap in r²SCAN is typically 20 to 30% too narrow, by our tests."], "values": {"electron_mass_mₑ": 0.53, "electron_masses_by_direction_mₑ": {"at 9° from [110]": 0.51, "at 27° from [1−10]": 0.52, "at 10° from c": 0.57}, "electron_density_of_states_mass_mₑ": 0.52, "effective_density_of_conduction_states_at_300_K_per_cm3": 9.4e+18, "conduction_bottom_at": "Γ", "distance_to_the_next_conduction_band_eV": 1.08, "hole_mass_mₑ": 5.6, "hole_masses_by_direction_mₑ": {"at 17° from the normal to the ac plane": 2.9, "at 17° from a": 5.3, "normal to the ab plane": "over 50"}, "hole_density_of_states_mass_mₑ": 5.4, "effective_density_of_valence_states_at_300_K_per_cm3": 3.1e+20, "valence_top_at": "zone-boundary point k = (0, 0.5, 0.5)", "distance_to_the_next_valence_band_eV": 0.13}, "structure": {"cell": {"a": 5.665, "b": 7.389, "c": 11.895, "alpha": 85.73, "beta": 80.53, "gamma": 88.41}, "sites": [["K", "2i", 0.1687, 0.4411, 0.3507], ["K", "2i", 0.2788, 0.5401, 0.8749], ["Ca", "2i", 0.1727, 0.9713, 0.3609], ["Ca", "2i", 0.2093, 0.7447, 0.1251], ["Ca", "2i", 0.2695, 0.004, 0.8427], ["Si", "2i", 0.2469, 0.2292, 0.0796], ["Si", "2i", 0.3406, 0.3129, 0.6498], ["Si", "2i", 0.362, 0.7548, 0.59], ["O", "2i", 0.0812, 0.2386, 0.7042], ["O", "2i", 0.1069, 0.2165, 0.9697], ["O", "2i", 0.1199, 0.8316, 0.5499], ["O", "2i", 0.1295, 0.07, 0.1751], ["O", "2i", 0.2124, 0.4333, 0.125], ["O", "2i", 0.3248, 0.5369, 0.6355], ["O", "2i", 0.4198, 0.2454, 0.5208], ["O", "2i", 0.4641, 0.7503, 0.2693], ["O", "2i", 0.4665, 0.8113, 0.9604], ["O", "2i", 0.4646, 0.8536, 0.6863]], "relaxed_in": "r²SCAN", "starting_structure": "a calculated one from the Materials Project"}, "ground_state": {"method": "r²SCAN", "program": "dft", "energy_above_hull_meV_per_atom": 0, "magnetic_order": "none"}, "notes_on_the_results": {"notes": ["Holes, whose edge lies at the zone-boundary point k = (0, 0.5, 0.5): 2.89 mₑ at 17° from the normal to the ac plane, 5.35 at 17° from a and 11000 normal to the ab plane, with a harmonic mean of 5.63. Their density-of-states mass, with all bands and valleys, is 5.40 mₑ. At the edge's own wavevector, the next band lies 0.33 eV lower. Among the states within 0.1 eV of the edge, that vertical distance falls to about 0.13 eV."]}, "run_times": {"this_property": ["r²SCAN single point with band energies, 5 runs (36 atoms, 24 k-points): from 18 s (bands at 55 k-points) to 77 s (bands at 268 k-points) on 16 vCPUs, summing to 4.3 min.", "BoltzTraP2, band interpolation and Boltzmann transport (36 atoms, 6 bands, 548 irreducible k-points): 6 s on 4 vCPUs (AMD EPYC).", "Together these used 69 vCPU-minutes."]}}